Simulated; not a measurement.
{"formula": "La6CoZn2", "space_group": "P-62m", "property": "Bader charges", "method": {"name": "r²SCAN, with Bader's analysis of the density", "program": "our DFT code", "known_error": "In our tests on over 100 crystals, our DFT code's and VASP's mean charges of an element differed by 0.01 e in the median, and by about 0.3 e at most, in perchlorates, where our DFT code's match a calculation with all the electrons."}, "notes": ["Sites are numbered by element in the order of the structure's list, and are given only where an element's atoms differ by 0.05 e or more.", "A Bader charge is not an oxidation state: in a salt it's usually smaller, and in an alloy it also counts how the atoms share the space.", "Our own script averages the atoms' charges, and gives any maximum of the density on a bond between two like atoms of a non-metal or metalloid to those atoms.", "Electrons between the atoms, as in an electride, count as an atom's unless the density has a maximum there.", "The remaining notes are on the crystal's structure and ground state.", "r²SCAN puts the magnetic metals Cr, Fe and Co too low in energy beside many of their compounds, so one that has been made can seem unstable, most of all where that element is among its competing phases."], "values": {"mean_charges_e": {"La": 0.68, "Co": -1.51, "Zn": -1.28}, "charges_of_unlike_sites_e": {"La1": 0.77, "La2": 0.59}, "mean_basin_volumes_Å3": {"La": 28.8, "Co": 22.1, "Zn": 30.0}}, "structure": {"cell": {"a": 8.765, "c": 3.829}, "sites": [["La", "3f", 0.4114, 0, 0], ["La", "3g", 0.7693, 0, 0.5], ["Co", "1a", 0, 0, 0], ["Zn", "2d", "1/3", "2/3", 0.5]], "relaxed_in": "r²SCAN", "starting_structure": "a calculated one from the Alexandria database"}, "ground_state": {"method": "r²SCAN", "program": "our DFT code", "energy_above_hull_meV_per_atom": 53, "magnetic_order": "none"}, "run_times": {"this_property": ["Our DFT code, r²SCAN single point with Bader charges (9 atoms, 468 k-points): 53 s on 4 vCPUs (AMD EPYC)."]}}